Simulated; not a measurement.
{"formula": "Mg2PdSn", "space_group": "P4/mmm", "property": "optical response and colour of a metal", "method": {"name": "r²SCAN", "program": "dft", "known_error": "In our tests on 21 metals, its reflectance near 633 nm missed the measured one by 4 percentage points in the median, but by 19 to 28 in copper, TiN and AuAl₂, and in an earlier test by 38 in VN."}, "notes": ["The spectrum is that of independent particles, without local fields or spin–orbit coupling. The free electrons' damping isn't calculated, but taken as 0.1 eV. The transitions between bands are smeared by 0.1 eV, and their lifetimes, which would smooth peaks and dips, are left out.", "A reflectance is a flat surface's at normal incidence, and the colour is that of its mirror reflection in daylight. They and ε are means over polarisations. The film is free-standing and has that mean ε, and the sunlight is AM1.5G. The sphere is far smaller than the wavelength, and a value for a range is a mean over photon energy. The dip is the lowest clear local minimum from 390 to 750 nm, and its place is only rough.", "The lowest plasmon is taken as the first energy at which ε₁ rises through zero with an ε₂ under 2, or under 5 if that zero is sharp. The strongest peak of energy loss can lie far higher. Over 8 eV ε₁ often grazes zero, so the plasmon can be many eV wide, and another zero could have counted. Its energy hasn't been tested against measurement."], "values": {"unscreened_plasma_energy_of_free_electrons_eV": 7.58, "least_unscreened_plasma_energy_over_polarisations_eV": 6.55, "polarisation_of_plasmon_and_onset": "across c", "lowest_plasmon_eV": 12.23, "interband_onset_eV": null, "reflectance_percent": {"450 nm": 62, "550 nm": 83, "633 nm": 87, "650 nm": 87}, "permittivity_at_633_nm": {"ε1": -24, "ε2": 9.9}, "dip_in_reflectance": {"wavelength_nm": 420, "reflectance_percent": 53}, "interband_ε2": {"0.5 eV": 32, "0.75 eV": 42, "1 eV": 50, "1.25 eV": 48, "1.5 eV": 28, "2 eV": 8.5, "3 eV": 9.0, "5 eV": 4.2}, "plasmonic_quality_−ε1/ε2_at_633_nm": 2.4, "colour_CIELAB": {"L*": 93, "a*": -3, "b*": 15, "C*": 15}, "sunlight_absorbed_by_an_opaque_piece_percent": 20, "daylight_through_a_10_nm_film_percent": 33, "width_of_hyperbolic_range_eV": 0.0, "absorption_of_a_small_sphere_in_water_um2_per_um3": {"400 to 700 nm": 19, "700 to 1350 nm": 1.7}, "mean_interband_ε2_from_800_to_2500_nm": 41}, "structure": {"cell": {"a": 3.21, "c": 7.533}, "sites": [["Mg", "2g", 0, 0, 0.2043], ["Pd", "1c", 0.5, 0.5, 0], ["Sn", "1d", 0.5, 0.5, 0.5]], "relaxed_in": "r²SCAN", "starting_structure": "a calculated one from the Alexandria database"}, "ground_state": {"method": "r²SCAN", "program": "dft", "energy_above_hull_meV_per_atom": 68, "magnetic_order": "none"}, "notes_on_the_results": {"notes": ["The free electrons' plasma energy is 7.58 eV (8.1 across c and 6.5 along c). The plasmon is given for light polarised across c, where the crystal conducts best. With the transitions between bands, the lowest plasmon lies at 12.23 eV, where that polarisation's ε₁ rises through zero and ε₂, with the free electrons' part, is 0.73.", "Up to 8 eV, the mean ε₂ of the transitions between bands has local peaks of 54 at 1.1 eV and 9.3 at 3.5 eV. For light polarised across c, the ε₂ of the transitions between bands is already over 1 at 0.3 eV, the lowest energy that is looked at, so no onset is given. A clear window, in which it stays under 1 just above the plasmon, is looked for only where the plasmon lies under 5 eV.", "At 633 nm, depending on the polarisation, it reflects 88% across c and 84% along c, a contrast of 4 points.", "Between 0.5 and 5 eV, a small sphere of it in water absorbs with its most prominent peak at 2.84 eV, where its cross-section for each volume is 40 μm² per μm³ and ε is −5.0 + 6.9i for the polarisation that absorbs most. By 5 eV that cross-section has risen further, to 123. The sphere's plasmon needs ε₁ near −3.5 and a small ε₂.", "From 0.79 eV to 1.01 eV, ε₁ is negative for one polarisation and positive for another. But to count as hyperbolic it has to be larger in size than ε₂ in both, and no such range is 0.05 eV wide. Within that stretch it comes nearest at 0.88 eV, where ε is −79 + 47i across c and 9.9 + 61i along c."]}, "run_times": {"this_property": ["r²SCAN single point with independent-particle optics (4 atoms, 768 k-points, 192-point k-mesh for the optics, 56 bands, k·p interpolation between the k-points): 28 s on 4 vCPUs (AMD EPYC)."]}}